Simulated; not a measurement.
{"conductor": "Cu (fcc)", "grain_boundary": "asymmetric 52.2° boundary (3 -4 0)/(2 -11 10) (Σ75)", "guest": "C", "series": ["One C atom in each repeat of the asymmetric 52.2° boundary (3 -4 0)/(2 -11 10) (Σ75) of Cu (fcc)"], "method_of_the_energies": "Plane-wave PAW DFT in our DFT code, at 0 K, without vibrations or spin–orbit coupling. The periodic cell has 251 atoms, and two boundaries about 15 Å apart, which an inversion makes alike. r²SCAN relaxed its atoms (to 0.015 eV/Å, on a coarser mesh, and without the program's test for saddles) and its third vector. The energies are single points on a mesh of 20 k-points in the whole zone, in a single layer along the normal, with a Gaussian smearing of 0.15 eV extrapolated to none, and with the search for lower electronic states on. Those in PBEsol and RPBE are on r²SCAN's structures, scaled evenly to each method's own bulk volume. The plane waves fade out smoothly around 540 eV in r²SCAN, 510 eV in PBEsol and 510 eV in RPBE. The segregation energy is the cost of moving the guest to the boundary from the perfect crystal, so a negative one favours the boundary. In the perfect crystal the guest has the lowest of 2 forms that r²SCAN relaxed, in holes that a learned potential proposed or in an atom's place. That cell is fixed, and has 144 sites and 78 k-points. Any of the host's atoms that are gained or lost count at the bulk's energy. The clean boundary has the same cutoffs and k-points.", "method_of_the_resistance": "Landauer transmission at zero bias between two semi-infinite perfect crystals, from plane-wave PAW DFT in our DFT code, in r²SCAN, PBEsol and LAK (the meta-GGA of Lebeda, Aschebrock and Kümmel), all on one structure. The junction's potential comes from a slab of 379 atoms, with about 15 Å or more of each crystal, k-points that span 38 Å or more, a Gaussian smearing of 0.1 eV and no search for lower electronic states. Each crystal's potential comes from a bulk run of its own. The plane waves fade out smoothly around 540 eV in r²SCAN, 510 eV in PBEsol and 570 eV in LAK. The conductance per area, G, is averaged over the electrons' energies at 300 K, with the atoms at rest, and is summed over 62 inequivalent k-points in r²SCAN, on a fixed mesh of 12×10. With G₁ and G₂ the perfect crystals' ballistic conductances, the specific resistance is 1/G − (1/G₁ + 1/G₂)/2, a formula that takes the arriving electrons' directions to be randomised. 1 fΩ m² is 10⁻¹⁵ Ω m². The junction is one boundary of the periodic cell, cut midway to the next on each side, and not relaxed again. The program's second, refined self-consistent run was left out.", "structure_found_by": "The clean boundary is the lowest that r²SCAN relaxed after a search on learned potentials. The learned potential PET-MAD relaxed one C atom in each of 176 of the boundary's holes, which gave 70 unlike sites that lie within 4 Å of its plane and beside a disturbed atom. This series takes that potential's three lowest, and others spread evenly over its ranks. This one was number 3 from the lowest, and r²SCAN relaxed it, with no annealing. The guests repeat with the cell.", "tests": "For three lone O and C atoms at such boundaries in Ru and Cu, finer meshes at the boundary changed the segregation energy by at most 0.025 eV (2.5%). A finer sum over k-points, with 15 Å of each crystal in place of 11, changed the added resistance by at most 3% of itself. Thicker grains weren't tested with a guest. Without one, grains about 1.7 times as thick changed the resistance by 7% in MoSi2, by 4% in Cu and by under 2% in seven other conductors. On 15 ordered grain boundaries in 11 conductors, 25 Å of each crystal in the slab changed the resistance by at most 0.5%. As a second code, SIESTA with TBtrans repeated 21 of our smaller general boundaries and faults in PBEsol, on the same structures and by the same formula. Of those, 9 had guests, and all were drawn at random. Our DFT code's whole resistance differed from SIESTA's by a median 0.9%, and by at most 19%.", "lab_check": "We found no usable measurement of what a known amount of an impurity adds to a boundary's resistance. On elemental metals' clean boundaries this method missed its lab check, as in earlier studies, since real polycrystals resisted up to several times as much. These energies haven't been compared with measurements.", "geometry": {"chosen": "At random, from the boundaries with unlike planes on the two sides that fit a small periodic cell, are turned by over 15° and lie over 10° from a symmetric one, leaving out those near Σ3 to Σ11. It stands for a general boundary, but isn't a draw from a real film's.", "lower grain": {"plane": "(3 -4 0)", "along_x": "[4 3 1]"}, "upper grain": {"plane": "(2 -11 10)", "along_x": "[5 0 -1]"}, "disorientation_deg": 52.2, "that_smallest_equivalent_rotation's_axis_from_the_boundary's_normal_deg": 90, "sigma": 75, "largest_strain_of_either_grain_in_the_plane_percent": 0.0, "r²SCAN_lattice_constants_A": [3.576, 3.576, 3.576]}, "doubts": ["Some of these results are doubtful; see the notes after them."], "guests_per_nm2": 1.04, "segregation_energy_eV": {"r²SCAN": -0.8, "PBEsol": -0.83, "RPBE": -0.54}, "resistance": {"r²SCAN": {"specific_resistance_fOhm_m2": 0.275, "conductance_per_fOhm_m2": 0.8843, "perfect_crystal's_ballistic_conductance_per_fOhm_m2": 1.17, "percent_of_channels_reflected": 24.3, "percent_that_must_reflect_for_want_of_a_channel_at_the_same_wavevector_of_this_cell": 3.0, "change_in_the_resistance_on_every_other_k_point_percent": -0.3}, "PBEsol": {"specific_resistance_fOhm_m2": 0.272, "conductance_per_fOhm_m2": 0.8868, "perfect_crystal's_ballistic_conductance_per_fOhm_m2": 1.17, "percent_of_channels_reflected": 24.1, "percent_that_must_reflect_for_want_of_a_channel_at_the_same_wavevector_of_this_cell": 3.0, "change_in_the_resistance_on_every_other_k_point_percent": -0.3}, "LAK": {"specific_resistance_fOhm_m2": 0.282, "conductance_per_fOhm_m2": 0.8773, "perfect_crystal's_ballistic_conductance_per_fOhm_m2": 1.17, "percent_of_channels_reflected": 24.8, "percent_that_must_reflect_for_want_of_a_channel_at_the_same_wavevector_of_this_cell": 3.0, "change_in_the_resistance_on_every_other_k_point_percent": -0.2}}, "its_range_across_methods_as_percent_of_their_mean": 3.7, "resistivity_that_one_such_boundary_across_a_line_every_10_nm_would_add_uOhm_cm": {"r²SCAN": 2.75, "PBEsol": 2.72, "LAK": 2.82}, "the_clean_boundary": {"r²SCAN_energy_J_m2": 0.93, "specific_resistance_fOhm_m2": {"r²SCAN": 0.196, "PBEsol": 0.195, "LAK": 0.202}}, "added_resistance": {"fOhm_m2": {"r²SCAN": 0.079, "PBEsol": 0.077, "LAK": 0.081}, "as_percent_of_the_clean": {"r²SCAN": 40.3, "PBEsol": 39.5, "LAK": 40.0}, "agreement": "Every method has the resistance rise.", "fOhm_m2_on_every_other_k_point": {"r²SCAN": 0.075, "PBEsol": 0.074, "LAK": 0.079}}, "the_boundary": {"about": "In r²SCAN, against the perfect crystal with as many atoms. An atom is disturbed if its dozen or so nearest neighbours lie, as a root mean square, over 0.25 Å from their places on either side. Those counts, the distances and the holes are of the host's atoms alone. A guest's neighbours reach to 1.25 times its shortest bond to another element, allowing for the atoms' sizes.", "guests": [{"height_over_the_boundary's_plane_A": 1.7, "neighbours_A": [["Cu", 1.99], ["Cu", 2.0], ["Cu", 2.02], ["Cu", 2.06], ["Cu", 2.07], ["Cu", 2.09], ["Cu", 2.21]], "Voronoi_volume_A3": 8.1, "Bader_charge_e": -1.0}], "the_guest_in_the_bulk": {"sort": "an added atom", "neighbours_A": [["Cu", 1.9], ["Cu", 1.91], ["Cu", 1.91], ["Cu", 1.91], ["Cu", 1.91], ["Cu", 1.91]], "Voronoi_volume_A3": 6.9, "Bader_charge_e": -1.01}, "farthest_that_a_host_atom_moved_A": 1.04, "with_the_guests": {"repeat's_area_A2": 95.9, "excess_volume_A3_per_A2": 0.24, "disturbed_atoms_per_nm2": 39.6, "thickness_of_their_layer_A": 6.5, "change_in_pairs_within_3.05_A_per_nm2": {"Cu–Cu": -9.4}, "shortest_distances_A": {"Cu–Cu": {"here": 2.28, "in_the_bulk": 2.53}}, "roomiest_hole's_distance_to_its_atoms_A": {"here": 2.02, "in_the_bulk": 1.79}}, "clean": {"repeat's_area_A2": 95.9, "excess_volume_A3_per_A2": 0.21, "disturbed_atoms_per_nm2": 38.6, "thickness_of_their_layer_A": 5.9, "change_in_pairs_within_3.05_A_per_nm2": {"Cu–Cu": -10.4}, "shortest_distances_A": {"Cu–Cu": {"here": 2.29, "in_the_bulk": 2.53}}, "roomiest_hole's_distance_to_its_atoms_A": {"here": 2.0, "in_the_bulk": 1.79}}}, "structure": {"repeat_in_the_plane_A": [[9.1162, 0.0, 0.0], [2.1037, 10.5187, 0.0]], "lower_crystal": {"fills_the_heights_below_A": -0.179, "vectors_A": [[0.7012, 3.5062, 0.0], [-8.415, 3.5062, 0.0], [-2.4544, 0.4909, 0.3576]], "atoms_A": [["Cu", 9.817, 3.506, 0.0]]}, "atoms_between_A": [["Cu", 0.697, 3.502, -0.01], ["Cu", 0.0, 0.0, 0.0], ["Cu", 1.407, 7.016, 0.01], ["Cu", 8.065, 7.504, 0.359], ["Cu", 6.658, 0.489, 0.364], ["Cu", 7.363, 4.0, 0.366], ["Cu", 4.2, 0.979, 0.709], ["Cu", 5.61, 7.993, 0.71], ["Cu", 4.908, 4.492, 0.718], ["Cu", 2.451, 4.985, 1.055], ["Cu", 1.746, 1.469, 1.065], ["Cu", 3.153, 8.487, 1.07], ["Cu", 8.402, 1.96, 1.428], ["Cu", 9.12, 5.482, 1.44], ["Cu", 9.809, 8.975, 1.44], ["Cu", 5.954, 2.46, 1.781], ["Cu", 6.664, 5.97, 1.792], ["Cu", 7.352, 9.457, 1.793], ["Cu", 4.202, 6.462, 2.13], ["Cu", 3.502, 2.951, 2.146], ["Cu", 4.896, 9.946, 2.148], ["Cu", 1.041, 3.441, 2.467], ["Cu", 2.435, 10.439, 2.493], ["Cu", 1.75, 6.958, 2.516], ["Cu", 7.718, 3.951, 2.862], ["Cu", 6.986, 0.403, 2.875], ["Cu", 8.413, 7.438, 2.876], ["Cu", 4.537, 0.9, 3.191], ["Cu", 5.947, 7.918, 3.22], ["Cu", 5.259, 4.445, 3.226], ["Cu", 2.793, 4.935, 3.535], ["Cu", 2.095, 1.385, 3.559], ["Cu", 3.486, 8.411, 3.587], ["Cu", 8.73, 1.882, 3.901], ["Cu", 9.476, 5.437, 3.957], ["Cu", 10.147, 8.9, 3.968], ["Cu", 6.296, 2.411, 4.246], ["Cu", 7.682, 9.356, 4.312], ["Cu", 7.021, 5.924, 4.312], ["Cu", 4.533, 6.404, 4.633], ["Cu", 3.861, 2.895, 4.652], ["Cu", 5.23, 9.844, 4.67], ["Cu", 1.371, 3.36, 4.891], ["Cu", 2.769, 10.361, 4.973], ["Cu", 2.089, 6.913, 5.073], ["Cu", 8.078, 3.907, 5.351], ["Cu", 7.302, 0.314, 5.387], ["Cu", 8.77, 7.378, 5.429], ["Cu", 4.864, 0.83, 5.612], ["Cu", 5.635, 4.431, 5.757], ["Cu", 6.253, 7.819, 5.769], ["Cu", 3.097, 4.84, 5.97], ["Cu", 2.481, 1.297, 6.041], ["Cu", 3.802, 8.352, 6.151], ["Cu", 9.054, 1.792, 6.348], ["Cu", 9.828, 5.373, 6.515], ["Cu", 10.445, 8.894, 6.561], ["Cu", 6.632, 2.36, 6.647], ["Cu", 7.975, 9.251, 6.864], ["Cu", 7.417, 5.883, 6.867], ["Cu", 4.688, 6.275, 7.127], ["Cu", 4.279, 2.943, 7.209], ["Cu", 1.659, 3.193, 7.243], ["Cu", 5.538, 9.77, 7.26], ["Cu", 3.111, 10.364, 7.403], ["Cu", 2.322, 6.966, 7.705], ["Cu", 8.354, 3.699, 7.821], ["Cu", 5.238, 0.748, 7.921], ["Cu", 7.69, 0.437, 7.936], ["Cu", 9.011, 7.442, 8.099], ["Cu", 6.303, 7.619, 8.284], ["Cu", 2.978, 4.719, 8.379], ["Cu", 6.082, 4.722, 8.486], ["Cu", 2.909, 1.368, 8.552], ["Cu", 4.004, 8.474, 8.865], ["Cu", 9.786, 5.29, 9.018], ["Cu", 6.583, 2.411, 9.027], ["Cu", 10.558, 9.036, 9.244], ["Cu", 1.041, 2.835, 9.462], ["Cu", 7.651, 9.195, 9.503], ["Cu", 4.376, 6.149, 9.562], ["Cu", 1.111, 0.22, 9.688], ["Cu", 4.437, 3.396, 9.786], ["Cu", 7.674, 6.396, 9.868], ["Cu", 4.909, 1.021, 10.157], ["Cu", 2.108, 6.874, 10.226], ["Cu", 8.023, 3.98, 10.25], ["Cu", 8.352, 1.533, 10.404], ["Cu", 5.308, 9.995, 10.624], ["Cu", 2.444, 4.491, 10.745], ["Cu", 5.716, 7.642, 10.802], ["C", 10.865, 10.068, 10.913], ["Cu", 2.751, 1.957, 10.965], ["Cu", 5.928, 5.028, 11.093], ["Cu", 9.156, 8.007, 11.158], ["Cu", 6.773, -0.009, 11.276], ["Cu", 6.286, 2.574, 11.438], ["Cu", 3.354, 8.65, 11.474], ["Cu", 9.448, 5.559, 11.531], ["Cu", 0.662, 3.1, 11.877], ["Cu", 3.858, 6.142, 11.974], ["Cu", 0.993, 0.633, 12.026], ["Cu", 7.07, 9.152, 12.197], ["Cu", 4.173, 3.598, 12.298], ["Cu", 7.364, 6.621, 12.397], ["Cu", 4.556, 1.1, 12.474], ["Cu", 7.681, 4.146, 12.746], ["Cu", 10.501, 9.589, 12.818], ["Cu", 1.759, 7.104, 12.834], ["Cu", 8.015, 1.662, 12.95], ["Cu", 2.089, 4.641, 13.199], ["Cu", 4.908, 10.125, 13.228], ["Cu", 5.255, 7.676, 13.273], ["Cu", 2.425, 2.137, 13.426], ["Cu", 5.586, 5.167, 13.603], ["Cu", 8.761, 8.149, 13.771], ["Cu", 6.316, 0.15, 13.842], ["Cu", 5.931, 2.677, 13.896], ["Cu", 9.104, 5.672, 14.049], ["Cu", 3.167, 8.675, 14.227], ["Cu", 9.436, 3.183, 14.357], ["Cu", 0.669, 0.685, 14.434], ["Cu", 3.506, 6.192, 14.479], ["Cu", 6.659, 9.202, 14.732], ["Cu", 3.825, 3.697, 14.807], ["Cu", 4.19, 1.205, 14.893], ["Cu", 7.004, 6.701, 14.914]], "upper_crystal": {"fills_the_heights_above_A": 15.083, "vectors_A": [[9.1162, 0.0, 0.0], [2.1037, 10.5187, 0.0], [0.3506, -2.5011, 0.1192]], "atoms_A": [["Cu", 6.999, 6.708, 15.023]]}}, "notes_on_the_results": {"doubts": ["Atoms in the middle between the two boundaries lie up to 0.2 Å from the crystal's sites, so the junction is strained where it meets the perfect crystals, and a longer cell may give other values.", "In r²SCAN, PBEsol and LAK: a crystal's potential in the slab strays from its bulk's by over 0.15 eV somewhere, so the slab may be too short."]}, "run_times": ["relaxations of the guest in the boundary's holes, on the learned potential PET-MAD (251 atoms): 736 s on 32 vCPUs (Intel Xeon).", "r²SCAN relaxation of the boundary with its guest, in our DFT code (251 atoms): 18 s on one H100.", "r²SCAN single points of the grains' perfect crystals, in our DFT code, 2 runs (1 atoms): 8 to 14 s each on one H200.", "r²SCAN relaxation of the clean boundary, in our DFT code (249 atoms): 11 s on one H200.", "relaxations of the guest in the perfect crystal's holes, on the learned potential PET-MAD (145 atoms): 98 s on 32 vCPUs (AMD EPYC).", "r²SCAN relaxation of the guest in the perfect crystal, in our DFT code, 2 runs (144 to 145 atoms): 13 to 19 s each on one H200.", "r²SCAN single point of the perfect supercell, in our DFT code (144 atoms): 45 s on 16 vCPUs (AMD EPYC).", "r²SCAN single point of the guest in the perfect crystal, in our DFT code (145 atoms): 86 s on one H200.", "r²SCAN single point of the perfect supercell, in our DFT code (144 atoms): 127 s on one H200.", "PBEsol relaxation of the bulk, in our DFT code (1 atoms): 6 s on 16 vCPUs (AMD EPYC).", "PBEsol single point of the guest in the perfect crystal, in our DFT code (145 atoms): 51 s on one H200.", "PBEsol single point of the perfect supercell, in our DFT code (144 atoms): 35 s on one H200.", "RPBE relaxation of the bulk, in our DFT code (1 atoms): 6 s on 16 vCPUs (AMD EPYC).", "RPBE single point of the guest in the perfect crystal, in our DFT code (145 atoms): 93 s on one H200.", "RPBE single point of the perfect supercell, in our DFT code (144 atoms): 41 s on one H200.", "r²SCAN single point of the bicrystal with its guests, in our DFT code (251 atoms): 97 s on one H100.", "PBEsol single point of the bicrystal with its guests, in our DFT code (251 atoms): 48 s on one H200.", "PBEsol single points of the grains' perfect crystals, in our DFT code (1 atoms): 14 s on one H200.", "RPBE single point of the bicrystal with its guests, in our DFT code (251 atoms): 46 s on one H200.", "RPBE single points of the grains' perfect crystals, in our DFT code (1 atoms): 12 s on one H200.", "r²SCAN single point of the bicrystal, in our DFT code (249 atoms): 128 s on one H200.", "PBEsol single point of the bicrystal, in our DFT code (249 atoms): 43 s on one H200.", "RPBE single point of the bicrystal, in our DFT code (249 atoms): 45 s on one H200.", "r²SCAN transmission in our DFT code, 2 runs (378 to 379 atoms): 236 to 254 s each on one H200.", "PBEsol transmission in our DFT code, 2 runs (378 to 379 atoms): 217 to 226 s each on one H200.", "LAK transmission in our DFT code, 2 runs (378 to 379 atoms): 260 to 264 s each on one H200.", "r²SCAN relaxation of the boundary with its guests taken out again, in our DFT code (249 atoms): 24 s on one H200."]}